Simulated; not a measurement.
{"formula": "Mg2ZnAl3", "space_group": "Cm", "property": "electric field gradients and quadrupole couplings", "method": {"name": "r²SCAN", "program": "dft", "known_error": "In our tests on 74 crystals, 83 quadrupole couplings of various elements lay typically 10% from the measured ones, and within 25% four times in five, though small ones can be far off."}, "notes": ["The gradients are for atoms at rest. Vzz is the tensor's principal value of largest size. A coupling is the size of eQVzz/h, for the isotope's tabulated quadrupole moment Q (Stone, IAEA, INDC(NDS)-0833, 2021). A site's number counts its element's sites in the structure's order."], "caution": "Some of these results are doubtful; see the notes after them.", "structure": {"cell": {"a": 9.428, "b": 4.072, "c": 7.148, "beta": 124.62}, "sites": [["Mg", "2a", 0, 0, 0], ["Mg", "2a", 0.1497, 0, 0.6793], ["Zn", "2a", 0.433, 0, 0.6697], ["Al", "2a", 0.4124, 0, 0.2929], ["Al", "2a", 0.7244, 0, 0.0343], ["Al", "2a", 0.7526, 0, 0.4284]], "relaxed_in": "r²SCAN", "starting_structure": "a guess, made by putting other elements into a known structure and scaling its cell"}, "values": {"sites": {"Mg1": {"Vzz_1e21_V_per_m2": -1.01, "asymmetry": 0.83, "isotope": "25Mg", "quadrupole_coupling_size_MHz": 4.86, "highest_NQR_line_MHz": 1.32}, "Mg2": {"Vzz_1e21_V_per_m2": -1.18, "asymmetry": 0.78, "isotope": "25Mg", "quadrupole_coupling_size_MHz": 5.67, "highest_NQR_line_MHz": 1.55}, "Zn": {"Vzz_1e21_V_per_m2": -2.34, "asymmetry": 0.15, "isotope": "67Zn", "quadrupole_coupling_size_MHz": 6.91, "highest_NQR_line_MHz": 2.06}, "Al1": {"Vzz_1e21_V_per_m2": -0.8, "asymmetry": 0.27, "Vzz_axis": "at 53° to its shortest bond (to Zn)", "isotope": "27Al", "quadrupole_coupling_size_MHz": 2.84, "highest_NQR_line_MHz": 0.839}, "Al2": {"Vzz_1e21_V_per_m2": -0.9, "asymmetry": 0.4, "Vzz_axis": "towards a neighbouring Zn", "isotope": "27Al", "quadrupole_coupling_size_MHz": 3.19, "highest_NQR_line_MHz": 0.93}, "Al3": {"Vzz_1e21_V_per_m2": -0.79, "asymmetry": 0.08, "Vzz_axis": "at 52° to its shortest bond (to Zn)", "isotope": "27Al", "quadrupole_coupling_size_MHz": 2.8, "highest_NQR_line_MHz": 0.84}}}, "ground_state": {"method": "r²SCAN", "program": "dft", "energy_above_hull_meV_per_atom": 46, "magnetic_order": "none"}, "notes_on_the_results": {"notes": ["By Löwdin's projections, Al1's p orbital along the axis of Vzz holds 0.95 electrons, and the two across it 0.80 each on average; Al2's p orbital along the axis of Vzz holds 1.08 electrons, and the two across it 1.03 each on average; Al3's p orbital along the axis of Vzz holds 1.03 electrons, and the two across it 0.86 each on average. These counts move charge from anions to cations, so they compare only between sites with like neighbours, and to about 0.03 electron. In our tests an imbalance of under 0.2 electron followed the gradient poorly.", "At Mg1, Mg2 and Zn, a coarser mesh of k-points may change the gradient by up to a quarter, or by 0.04 × 10²¹ V/m² where it is small.", "Where the asymmetry is near 1, Vzz's sign and axis say little.", "The remaining notes are on the crystal's structure and ground state.", "The crystal's relaxation moved far from the starting structure.", "Another structure of this formula, one from Alexandria in space group R-3m, lies 22 meV per atom below the crystal."]}, "run_times": {"this_property": ["r²SCAN single point with electric field gradients, 2 runs (6 atoms): 10 s (1,600 k-points) and 25 s (3,600 k-points) on 16 vCPUs (AMD EPYC).", "r²SCAN single point (6 atoms, 864 k-points): 31 s on 4 vCPUs (AMD EPYC).", "Together these used 11 vCPU-minutes."]}}